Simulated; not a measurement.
{"formula": "Sc5Rh4Pt", "space_group": "P4/mmm", "property": "plasma frequency and Fermi velocity", "method": {"name": "r²SCAN", "program": "The DFT code and BoltzTraP2 26.3.1", "known_error": "In our tests on 28 metals, its plasma frequencies missed the measured ones by 13% in the median and were mostly too high, most of all in the magnets Fe and FeSn, at 1.7 and 2.6 times the measured."}, "notes": ["BoltzTraP2 interpolated the bands from 1965 irreducible k-points. The sums over the Fermi surface are at 300 K, without spin–orbit coupling. The plasma frequency is Drude's, unscreened. All electrons are taken to have one mean free path λ, which isn't calculated. Correlations that make electrons heavier are left out."], "values": {"plasma_frequency_eV": 4.38, "rms_fermi_velocity_1e5_m_per_s": 5.59, "resistivity_times_mean_free_path_1e-16_ohm_m2": 15.5, "lowest_plasma_frequency_eV": 3.9, "highest_plasma_frequency_eV": 4.61, "resistivity_times_mean_free_path_along_best_axis_1e-16_ohm_m2": 14.2, "resistivity_times_mean_free_path_along_worst_axis_1e-16_ohm_m2": 19.1}, "structure": {"cell": {"a": 3.244, "c": 15.941}, "sites": [["Sc", "1a", 0, 0, 0], ["Sc", "2g", 0, 0, 0.1992], ["Sc", "2g", 0, 0, 0.398], ["Rh", "2h", 0.5, 0.5, 0.0999], ["Rh", "2h", 0.5, 0.5, 0.2997], ["Pt", "1d", 0.5, 0.5, 0.5]], "relaxed_in": "r²SCAN", "starting_structure": "a calculated one from the Open Quantum Materials Database"}, "ground_state": {"method": "r²SCAN", "program": "dft", "energy_above_hull_meV_per_atom": 10, "magnetic_order": "none"}, "notes_on_the_results": {"notes": ["The plasma frequency is 4.61 eV in the ab plane and 3.90 along c, with a root mean square of 4.38. On their own k-mesh, these sums have 0.39 states per eV and atom at the Fermi level.", "The resistivity times λ is 14.2 × 10⁻¹⁶ Ω m² in the ab plane and 19.1 along c, with a harmonic mean of 15.5."]}, "run_times": {"this_property": ["r²SCAN single point with band energies (10 atoms, 288 k-points, bands at 56 k-points): 18 s on 4 vCPUs (AMD EPYC).", "r²SCAN single point with band energies, 9 runs (10 atoms, 288 k-points): from 13 s (bands at 128 k-points) to 28 s (bands at 982 k-points) on 16 vCPUs (AMD EPYC), summing to 3.1 min.", "BoltzTraP2, band interpolation and Boltzmann transport, 5 runs (10 atoms, 10 bands): from 12 s (56 irreducible k-points) to 41 s (1,965 irreducible k-points) on 4 vCPUs (AMD EPYC), summing to 1.8 min.", "Together these used 57 vCPU-minutes."]}}